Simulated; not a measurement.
{"formula": "NH4AgMoS4", "space_group": "I-4", "property": "Bader charges", "method": {"name": "r²SCAN+rVV10, with Bader's analysis of the density", "program": "our DFT code", "known_error": "In our tests on over 100 crystals, our DFT code's and VASP's mean charges of an element differed by 0.01 e in the median, and by about 0.3 e at most, in perchlorates, where our DFT code's match a calculation with all the electrons."}, "notes": ["A Bader charge is not an oxidation state: in a salt it's usually smaller, and in an alloy it also counts how the atoms share the space.", "Our own script averages the atoms' charges, and gives any maximum of the density on a bond between two like atoms of a non-metal or metalloid to those atoms.", "The remaining notes are on the crystal's structure and ground state.", "r²SCAN+rVV10 puts Cu's and Ag's filled d levels too high, so such a compound's gap is typically 0.6 to 1.1 eV too narrow, and can close."], "structure": {"cell": {"a": 7.889, "c": 5.778}, "sites": [["Ag", "2a", 0, 0, 0], ["Mo", "2b", 0, 0, 0.5], ["N", "2c", 0, 0.5, 0.25], ["H", "8g", 0.0444, 0.4022, 0.3506], ["S", "8g", 0.121, 0.7976, 0.7069]], "relaxed_in": "r²SCAN+rVV10", "starting_structure": "a calculated one from the Materials Project"}, "values": {"mean_charges_e": {"Ag": 0.39, "Mo": 1.57, "N": -1.14, "H": 0.49, "S": -0.69}, "mean_basin_volumes_Å3": {"Ag": 20.7, "Mo": 13.8, "N": 15.8, "H": 3.1, "S": 29.3}}, "ground_state": {"method": "r²SCAN+rVV10", "program": "our DFT code", "energy_above_hull_meV_per_atom": 56, "magnetic_order": "none"}, "run_times": {"this_property": ["Our DFT code, r²SCAN+rVV10 single point with Bader charges (11 atoms, 256 k-points): 35 s on 4 vCPUs (AMD EPYC)."]}}